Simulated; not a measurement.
{"formula": "Sc2Se3", "space_group": "R-3c", "property": "effective masses", "method": {"name": "r²SCAN without spin–orbit coupling or phonons, as the bare bands' conductivity masses, averaged over each edge's carriers at 300 K", "program": "The DFT code and BoltzTraP2 26.3.1", "known_error": "In our tests against HSE06 with spin–orbit coupling, r²SCAN's mean masses were 8% off for the electrons of 12 semiconductors and 13% off for the holes of nine, which were mostly too light."}, "notes": ["A carrier's mass is the harmonic mean over directions.", "The distance to the next band is the least at one k-point, among the states within 0.1 eV of the edge.", "Coordinates of k are in the reciprocal axes of the conventional cell.", "The remaining notes are on the crystal's structure and ground state.", "The gap in r²SCAN is typically 20 to 30% too narrow, by our tests."], "caution": "The crystal's structure or ground state is in some doubt; see the notes after the results.", "values": {"electron_mass_mₑ": 1.5, "electron_masses_by_direction_mₑ": {"in the ab plane": 1.3, "along c": 2.7}, "electron_density_of_states_mass_mₑ": 4.8, "effective_density_of_conduction_states_at_300_K_per_cm3": 2.7e+20, "conduction_bottom_at": "near k = (0.3, 0.3, 0)", "distance_to_the_next_conduction_band_eV": 0.0, "hole_mass_mₑ": 0.46, "hole_masses_by_direction_mₑ": {"in the ab plane": 0.66, "along c": 0.28}, "hole_density_of_states_mass_mₑ": 0.47, "effective_density_of_valence_states_at_300_K_per_cm3": 8.1e+18, "valence_top_at": "Γ", "distance_to_the_next_valence_band_eV": 0.03}, "structure": {"cell": {"a": 6.745, "c": 18.49}, "sites": [["Sc", "12c", 0, 0, 0.1561], ["Se", "18e", 0.3129, 0, 0.25]], "relaxed_in": "r²SCAN", "starting_structure": "a calculated one from the Alexandria database"}, "ground_state": {"method": "r²SCAN", "program": "dft", "energy_above_hull_meV_per_atom": 46, "magnetic_order": "none"}, "notes_on_the_results": {"notes": ["The remaining notes are on the crystal's structure and ground state.", "The crystal lies 46 meV per atom above another structure of this formula, one from the Materials Project in space group Fddd."]}, "run_times": {"this_property": ["r²SCAN single point with band energies, 3 runs (10 atoms, 50 k-points): from 7 s (bands at 1 k-point) to 42 s (bands at 59 k-points) on 4 vCPUs (Intel Xeon), summing to 63 s.", "r²SCAN single point with band energies, 4 runs (10 atoms, 50 k-points): from 11 s (bands at 172 k-points) to 22 s (bands at 251 k-points) on 16 vCPUs, summing to 56 s.", "BoltzTraP2, band interpolation and Boltzmann transport (10 atoms, 6 bands, 474 irreducible k-points): 14 s on 4 vCPUs (AMD EPYC).", "Together these used 20 vCPU-minutes."]}}